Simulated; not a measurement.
{"formula": "La4PdPTe2", "space_group": "P2/m", "property": "electric field gradients and quadrupole couplings", "method": {"name": "r²SCAN+rVV10", "program": "dft", "known_error": "In our tests on 74 crystals, 83 quadrupole couplings of various elements lay typically 10% from the measured ones, and within 25% four times in five, though small ones can be far off."}, "notes": ["The gradients are for atoms at rest. Vzz is the tensor's principal value of largest size. A coupling is the size of eQVzz/h, for the isotope's tabulated quadrupole moment Q (Stone, IAEA, INDC(NDS)-0833, 2021). A site's number counts its element's sites in the structure's order.", "Spin–orbit coupling is left out, which can move the gradients at and beside Te. In our tests it moved some heavy elements' by next to nothing, and Bi's in Bi₂Se₃ by over half."], "caution": "Some of these results are doubtful; see the notes after them.", "values": {"sites": {"La1": {"Vzz_1e21_V_per_m2": 3.65, "asymmetry": 0.06, "Vzz_axis": "along its bonds to Pd and Te", "isotope": "139La", "quadrupole_coupling_size_MHz": 18.2, "highest_NQR_line_MHz": 3.9}, "La2": {"Vzz_1e21_V_per_m2": -4.38, "asymmetry": 0.57, "Vzz_axis": "along its bonds to P and Te", "isotope": "139La", "quadrupole_coupling_size_MHz": 21.8, "highest_NQR_line_MHz": 4.51}, "Pd": {"Vzz_1e21_V_per_m2": null}, "P": {"Vzz_1e21_V_per_m2": 0.53, "asymmetry": 0.18}, "Te1": {"Vzz_1e21_V_per_m2": 1.52, "asymmetry": 0.63}, "Te2": {"Vzz_1e21_V_per_m2": 2.15, "asymmetry": 0.04}}}, "structure": {"cell": {"a": 7.658, "b": 4.345, "c": 7.791, "beta": 108.6}, "sites": [["La", "2m", 0.2655, 0, 0.779], ["La", "2n", 0.2432, 0.5, 0.2208], ["Pd", "1a", 0, 0, 0], ["P", "1e", 0.5, 0.5, 0], ["Te", "1f", 0, 0.5, 0.5], ["Te", "1g", 0.5, 0, 0.5]], "relaxed_in": "r²SCAN+rVV10", "starting_structure": "a calculated one from the Alexandria database"}, "ground_state": {"method": "r²SCAN+rVV10", "program": "dft", "energy_above_hull_meV_per_atom": 74, "magnetic_order": "none"}, "notes_on_the_results": {"notes": ["In 10²¹ V/m², Vzz comes out as −1.47 (asymmetry 0.21) at Pd. That isn't given as a value, since it's what is left of large parts that cancel, on which our codes have disagreed.", "At P, Te1 and Te2, a coarser mesh of k-points may change the gradient by up to a quarter, or by 0.04 × 10²¹ V/m² where it is small."]}, "run_times": {"this_property": ["r²SCAN+rVV10 single point with electric field gradients, 2 runs (8 atoms): 24 s (784 k-points) and 42 s (1,620 k-points) on 16 vCPUs (AMD EPYC)."]}}